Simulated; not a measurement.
{"formula": "NbMoS4", "space_group": "Cmm2", "property": "electric field gradients and quadrupole couplings", "method": {"name": "r²SCAN+rVV10", "program": "dft", "known_error": "In our tests on 74 crystals, none a known magnet or with a U, 83 quadrupole couplings lay typically 10% from the measured ones, but small ones can be far off, and in four salts with nearly degenerate d orbitals Fe's Mössbauer splittings were mostly 1.6 to 3 times too large."}, "notes": ["The gradients are for atoms at rest. Vzz is the tensor's principal value of largest size. A coupling is the size of eQVzz/h, for the isotope's tabulated quadrupole moment Q (Stone, IAEA, INDC(NDS)-0833, 2021). A site's number counts its element's sites in the structure's order.", "The gradients are those of the magnetic state, whose order, uneven filling of the orbitals or slight distortion can give a site a gradient or an asymmetry that the structure's symmetry forbids. Where it makes a site's atoms differ, the largest is given. An NQR line leaves out the hyperfine field of that order, which would split it.", "The remaining notes are on the crystal's structure and ground state.", "r²SCAN+rVV10 can choose the wrong magnetic order, or give one to a crystal that really has none."], "caution": "The crystal's structure or ground state is in some doubt; see the notes after the results.", "structure": {"cell": {"a": 3.273, "b": 12.301, "c": 5.656}, "sites": [["Nb", "2a", 0, 0, 0], ["Mo", "2b", 0, 0.5, 0.4896], ["S", "4e", 0, 0.1238, 0.656], ["S", "4e", 0, 0.3729, 0.1648]], "relaxed_in": "r²SCAN+rVV10", "starting_structure": "a calculated one from the Open Quantum Materials Database"}, "values": {"sites": {"Nb": {"Vzz_1e21_V_per_m2": -6.5, "asymmetry": 0.13, "Vzz_axis": "along b", "isotope": "93Nb", "quadrupole_coupling_size_MHz": 50.3, "highest_NQR_line_MHz": 8.36}, "Mo": {"Vzz_1e21_V_per_m2": -6.74, "asymmetry": 0.04, "isotope": "95Mo", "quadrupole_coupling_size_MHz": 3.59, "highest_NQR_line_MHz": 1.08}, "S1": {"Vzz_1e21_V_per_m2": -5.74, "asymmetry": 0.6, "isotope": "33S", "quadrupole_coupling_size_MHz": 9.63, "highest_NQR_line_MHz": 5.09}, "S2": {"Vzz_1e21_V_per_m2": 3.76, "asymmetry": 0.71, "isotope": "33S", "quadrupole_coupling_size_MHz": 6.31, "highest_NQR_line_MHz": 3.41}}}, "ground_state": {"method": "r²SCAN+rVV10", "program": "dft", "energy_above_hull_meV_per_atom": 19, "magnetic_order": "antiferromagnetic"}, "notes_on_the_results": {"notes": ["By Löwdin's projections, Nb's d orbitals hold 4.07 electrons, and dxy + dx²−y² − (dxz + dyz)/2 − dz² is +0.05, with z along the axis of Vzz. These counts move charge from anions to cations, so they compare only between sites with like neighbours, and to about 0.03 electron. A positive imbalance makes Vzz more positive, but uneven p orbitals, which aren't counted, often outweigh it.", "The remaining notes are on the crystal's structure and ground state.", "Another structure of this formula, one from the Materials Project in space group Pm, lies 6 meV per atom below the crystal.", "Only some starts reach its moments, and DFT often gives such a metal moments that the real one lacks, so this one's may not be real.", "In r²SCAN+rVV10, a gap as narrow as this crystal's is often half the real one, or less."]}, "run_times": {"this_property": ["r²SCAN+rVV10 single point with electric field gradients, 2 runs (12 atoms, spin-polarised): 56 s (432 k-points) and 95 s (864 k-points) on 16 vCPUs (AMD EPYC).", "r²SCAN+rVV10 single point (12 atoms, 480 k-points, spin-polarised): 55 s on 16 vCPUs (AMD EPYC).", "Together these used 55 vCPU-minutes."]}}